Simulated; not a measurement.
{"material": "amorphous LaScO₃ on GaN", "family": "amorphous insulators on GaN and silicon carbide", "design": {"channel": "GaN", "host": "La", "guest": "Sc", "share": 0.5, "nitrogen": 0}, "what": "one periodic stack of amorphous LaScO₃ and GaN(0001), with two interfaces", "formula": "Ga120La21Sc21H18N120O72", "method": "Quenched from the melt with the learned potential PET-MAD, and partly relaxed in r²SCAN with the channel's inner planes held. The barriers use this stack's line-up, HSE06 edges for the channel, and dielectric-dependent PBE0 edges for the vibrating glass. The channel is two mirrored halves, whose backs are capped with hydrogen and face each other across a gap.", "check_against_measurements": {"summary": "Barriers for holes were compared with 18 photoemission values from three groups, mostly of simple oxides on GaN. A change of insulator within one group's values was 0.63 eV off, against 1.03 eV for predicting no change, but among the metal oxides alone it was hardly better than predicting no change. Barriers for electrons failed the same check (1.6 eV off, no better than no change), and oxynitrides, the interface's own dipole and the other properties are unchecked.", "properties": {"barrier for holes": {"bar": "missed, with an error in a change of 0.63 eV, where 0.5 was allowed and predicting no change gives 1.03", "least_change_taken_as_resolved": "0.65 eV"}}, "failed": {"barrier for electrons": "an error in a change of 1.63 eV, against a bar of 0.50 and 1.60 for predicting no change"}}, "known_limit": "Against 12 measured cases on GaN and SiC, ten of this method's conduction edges were within about 0.8 eV, as often high as low. MgO's was about 3 eV too low, and that of an oxide of Al and Ti 1.5 eV too high. So a change in the barrier for electrons between insulators was no better than predicting none.", "caveats": ["By our own rule, a cell is partly crystallised if its cations' strongest Bragg peak is over half a perfect crystal's. Glassy ones have 0.15 to 0.4 of it, and some lie between.", "The hybrid's gaps of these glasses can miss those of real films by about 2 eV either way. Silica's is 9.9 eV against a measured 8.9 (Afanas'ev and Stesmans, 2000), and MgO's barriers on GaN are 2.3 eV for holes and 0.1 for electrons, against a measured 1.2 and 2.8 (Supardan and colleagues, 2019)."], "against_photoemission": "This very pair wasn't compared. In the check's La₂O₃ on GaN, the barrier for holes is 0.97 eV below one group's measured value. This design may miss by another amount.", "quench_ps": 13.8, "partly_crystallised": false, "strongest_bragg_peak_of_the_cations": 0.324, "barriers_ev": {"electrons": 1.856, "holes": 0.445}, "r2scan_gap_at_one_k_point_ev": 2.029, "largest_force_left_ev_angstrom": 0.087, "structure_from_learned_potential": {"lattice_angstrom": [[9.567, 5.524, 0.0], [-9.567, 5.524, 0.0], [0.0, 0.0, 47.3]], "sites_fractional": [["Ga", 0.9963, 0.5004, 0.5925], ["Ga", 0.1673, 0.8356, 0.5912], ["Ga", 0.9981, 0.9999, 0.5856], ["Ga", 0.1689, 0.335, 0.5933], ["Ga", 0.3307, 0.667, 0.5939], ["Ga", 0.3361, 0.1746, 0.5937], ["Ga", 0.5051, 0.5054, 0.5956], ["Ga", 0.6619, 0.8309, 0.5941], ["Ga", 0.5036, 0.9987, 0.5947], ["Ga", 0.6633, 0.3332, 0.5949], ["Ga", 0.8326, 0.6661, 0.592], ["Ga", 0.8335, 0.1718, 0.5945], ["N", 0.164, 0.6672, 0.5791], ["N", 0.3367, 0.0055, 0.5807], ["N", 0.1663, 0.1675, 0.5795], ["N", 0.3361, 0.5016, 0.5803], ["N", 0.498, 0.832, 0.5798], ["N", 0.5001, 0.338, 0.58], ["N", 0.6674, 0.6692, 0.5798], ["N", 0.8307, 0.0011, 0.5804], ["N", 0.6657, 0.1666, 0.5802], ["N", 0.8303, 0.4986, 0.5792], ["N", 0.9998, 0.8343, 0.5782], ["N", 0.0017, 0.3349, 0.5801], ["Ga", 0.1666, 0.6661, 0.538], ["Ga", 0.335, 0.0015, 0.5388], ["Ga", 0.1688, 0.1687, 0.5374], ["Ga", 0.3348, 0.5009, 0.5389], ["Ga", 0.4993, 0.8332, 0.5386], ["Ga", 0.5009, 0.3349, 0.5388], ["Ga", 0.6659, 0.6664, 0.5385], ["Ga", 0.8306, 0.0001, 0.5378], ["Ga", 0.666, 0.1668, 0.5389], ["Ga", 0.8325, 0.4989, 0.5382], ["Ga", 0.9998, 0.8317, 0.5368], ["Ga", 0.0002, 0.3335, 0.5385], ["N", 0.0, 0.5, 0.5247], ["N", 0.1667, 0.8333, 0.5247], ["N", 0.0, 0.0, 0.5247], ["N", 0.1667, 0.3333, 0.5247], ["N", 0.3333, 0.6667, 0.5247], ["N", 0.3333, 0.1667, 0.5247], ["N", 0.5, 0.5, 0.5247], ["N", 0.6667, 0.8333, 0.5247], ["N", 0.5, 0.0, 0.5247], ["N", 0.6667, 0.3333, 0.5247], ["N", 0.8333, 0.6667, 0.5247], ["N", 0.8333, 0.1667, 0.5247], ["Ga", 0.0, 0.5, 0.4834], ["Ga", 0.1667, 0.8333, 0.4834], ["Ga", 0.0, 0.0, 0.4834], ["Ga", 0.1667, 0.3333, 0.4834], ["Ga", 0.3333, 0.6667, 0.4834], ["Ga", 0.3333, 0.1667, 0.4834], ["Ga", 0.5, 0.5, 0.4834], ["Ga", 0.6667, 0.8333, 0.4834], ["Ga", 0.5, 0.0, 0.4834], ["Ga", 0.6667, 0.3333, 0.4834], ["Ga", 0.8333, 0.6667, 0.4834], ["Ga", 0.8333, 0.1667, 0.4834], ["N", 0.1667, 0.6667, 0.4698], ["N", 0.3333, 1.0, 0.4698], ["N", 0.1667, 0.1667, 0.4698], ["N", 0.3333, 0.5, 0.4698], ["N", 0.5, 0.8333, 0.4698], ["N", 0.5, 0.3333, 0.4698], ["N", 0.6667, 0.6667, 0.4698], ["N", 0.8333, 1.0, 0.4698], ["N", 0.6667, 0.1667, 0.4698], ["N", 0.8333, 0.5, 0.4698], ["N", 0.0, 0.8333, 0.4698], ["N", 1.0, 0.3333, 0.4698], ["Ga", 0.1667, 0.6667, 0.4285], ["Ga", 0.3333, 1.0, 0.4285], ["Ga", 0.1667, 0.1667, 0.4285], ["Ga", 0.3333, 0.5, 0.4285], ["Ga", 0.5, 0.8333, 0.4285], ["Ga", 0.5, 0.3333, 0.4285], ["Ga", 0.6667, 0.6667, 0.4285], ["Ga", 0.8333, 1.0, 0.4285], ["Ga", 0.6667, 0.1667, 0.4285], ["Ga", 0.8333, 0.5, 0.4285], ["Ga", 0.0, 0.8333, 0.4285], ["Ga", 1.0, 0.3333, 0.4285], ["N", 0.0, 0.5, 0.4149], ["N", 0.1667, 0.8333, 0.4149], ["N", 0.0, 0.0, 0.4149], ["N", 0.1667, 0.3333, 0.4149], ["N", 0.3333, 0.6667, 0.4149], ["N", 0.3333, 0.1667, 0.4149], ["N", 0.5, 0.5, 0.4149], ["N", 0.6667, 0.8333, 0.4149], ["N", 0.5, 0.0, 0.4149], ["N", 0.6667, 0.3333, 0.4149], ["N", 0.8333, 0.6667, 0.4149], ["N", 0.8333, 0.1667, 0.4149], ["Ga", 0.0, 0.5, 0.3736], ["Ga", 0.1667, 0.8333, 0.3736], ["Ga", 0.0, 0.0, 0.3736], ["Ga", 0.1667, 0.3333, 0.3736], ["Ga", 0.3333, 0.6667, 0.3736], ["Ga", 0.3333, 0.1667, 0.3736], ["Ga", 0.5, 0.5, 0.3736], ["Ga", 0.6667, 0.8333, 0.3736], ["Ga", 0.5, 0.0, 0.3736], ["Ga", 0.6667, 0.3333, 0.3736], ["Ga", 0.8333, 0.6667, 0.3736], ["Ga", 0.8333, 0.1667, 0.3736], ["N", 0.1667, 0.6667, 0.36], ["N", 0.3333, 1.0, 0.36], ["N", 0.1667, 0.1667, 0.36], ["N", 0.3333, 0.5, 0.36], ["N", 0.5, 0.8333, 0.36], ["N", 0.5, 0.3333, 0.36], ["N", 0.6667, 0.6667, 0.36], ["N", 0.8333, 1.0, 0.36], ["N", 0.6667, 0.1667, 0.36], ["N", 0.8333, 0.5, 0.36], ["N", 0.0, 0.8333, 0.36], ["N", 1.0, 0.3333, 0.36], ["H", 0.3333, 1.0, 0.3385], ["H", 0.1667, 0.1667, 0.3385], ["H", 0.3333, 0.5, 0.3385], ["H", 0.5, 0.8333, 0.3385], ["H", 0.6667, 0.6667, 0.3385], ["H", 0.6667, 0.1667, 0.3385], ["H", 0.8333, 0.5, 0.3385], ["H", 0.0, 0.8333, 0.3385], ["H", 1.0, 0.3333, 0.3385], ["Ga", 0.9953, 0.4946, 0.0099], ["Ga", 0.1666, 0.8387, 0.0002], ["Ga", 0.9989, 0.9999, 0.9985], ["Ga", 0.1688, 0.3311, 0.0002], ["Ga", 0.3345, 0.6631, 0.0029], ["Ga", 0.3322, 0.1656, 0.9969], ["Ga", 0.5001, 0.501, 0.0], ["Ga", 0.6698, 0.8321, 0.0014], ["Ga", 0.4994, 0.0042, 0.0016], ["Ga", 0.6667, 0.3322, 0.9967], ["Ga", 0.8373, 0.668, 0.0004], ["Ga", 0.8275, 0.1595, 0.9981], ["N", 0.1646, 0.6662, 0.0132], ["N", 0.332, 0.0014, 0.0139], ["N", 0.1662, 0.1639, 0.0127], ["N", 0.3328, 0.4971, 0.0149], ["N", 0.5, 0.8342, 0.0138], ["N", 0.5001, 0.3318, 0.0116], ["N", 0.6689, 0.6647, 0.0138], ["N", 0.8352, 0.0003, 0.0139], ["N", 0.668, 0.1698, 0.0131], ["N", 0.8292, 0.497, 0.0142], ["N", 0.0004, 0.8356, 0.0138], ["N", 0.9979, 0.3276, 0.0129], ["Ga", 0.1686, 0.6694, 0.0561], ["Ga", 0.3334, 0.0013, 0.0549], ["Ga", 0.167, 0.1652, 0.0542], ["Ga", 0.3337, 0.4989, 0.0556], ["Ga", 0.5011, 0.8345, 0.0553], ["Ga", 0.4996, 0.3323, 0.0537], ["Ga", 0.6666, 0.6663, 0.055], ["Ga", 0.8343, 0.0002, 0.0548], ["Ga", 0.6675, 0.168, 0.0545], ["Ga", 0.8293, 0.4993, 0.056], ["Ga", 1.0, 0.8344, 0.0549], ["Ga", 0.9997, 0.3291, 0.0557], ["N", 0.0, 0.5, 0.0684], ["N", 0.1667, 0.8333, 0.0684], ["N", 0.0, 0.0, 0.0684], ["N", 0.1667, 0.3333, 0.0684], ["N", 0.3333, 0.6667, 0.0684], ["N", 0.3333, 0.1667, 0.0684], ["N", 0.5, 0.5, 0.0684], ["N", 0.6667, 0.8333, 0.0684], ["N", 0.5, 0.0, 0.0684], ["N", 0.6667, 0.3333, 0.0684], ["N", 0.8333, 0.6667, 0.0684], ["N", 0.8333, 0.1667, 0.0684], ["Ga", 0.0, 0.5, 0.1098], ["Ga", 0.1667, 0.8333, 0.1098], ["Ga", 0.0, 0.0, 0.1098], ["Ga", 0.1667, 0.3333, 0.1098], ["Ga", 0.3333, 0.6667, 0.1098], ["Ga", 0.3333, 0.1667, 0.1098], ["Ga", 0.5, 0.5, 0.1098], ["Ga", 0.6667, 0.8333, 0.1098], ["Ga", 0.5, 0.0, 0.1098], ["Ga", 0.6667, 0.3333, 0.1098], ["Ga", 0.8333, 0.6667, 0.1098], ["Ga", 0.8333, 0.1667, 0.1098], ["N", 0.1667, 0.6667, 0.1234], ["N", 0.3333, 1.0, 0.1234], ["N", 0.1667, 0.1667, 0.1234], ["N", 0.3333, 0.5, 0.1234], ["N", 0.5, 0.8333, 0.1234], ["N", 0.5, 0.3333, 0.1234], ["N", 0.6667, 0.6667, 0.1234], ["N", 0.8333, 1.0, 0.1234], ["N", 0.6667, 0.1667, 0.1234], ["N", 0.8333, 0.5, 0.1234], ["N", 0.0, 0.8333, 0.1234], ["N", 1.0, 0.3333, 0.1234], ["Ga", 0.1667, 0.6667, 0.1647], ["Ga", 0.3333, 1.0, 0.1647], ["Ga", 0.1667, 0.1667, 0.1647], ["Ga", 0.3333, 0.5, 0.1647], ["Ga", 0.5, 0.8333, 0.1647], ["Ga", 0.5, 0.3333, 0.1647], ["Ga", 0.6667, 0.6667, 0.1647], ["Ga", 0.8333, 1.0, 0.1647], ["Ga", 0.6667, 0.1667, 0.1647], ["Ga", 0.8333, 0.5, 0.1647], ["Ga", 0.0, 0.8333, 0.1647], ["Ga", 1.0, 0.3333, 0.1647], ["N", 0.0, 0.5, 0.1783], ["N", 0.1667, 0.8333, 0.1783], ["N", 0.0, 0.0, 0.1783], ["N", 0.1667, 0.3333, 0.1783], ["N", 0.3333, 0.6667, 0.1783], ["N", 0.3333, 0.1667, 0.1783], ["N", 0.5, 0.5, 0.1783], ["N", 0.6667, 0.8333, 0.1783], ["N", 0.5, 0.0, 0.1783], ["N", 0.6667, 0.3333, 0.1783], ["N", 0.8333, 0.6667, 0.1783], ["N", 0.8333, 0.1667, 0.1783], ["Ga", 0.0, 0.5, 0.2196], ["Ga", 0.1667, 0.8333, 0.2196], ["Ga", 0.0, 0.0, 0.2196], ["Ga", 0.1667, 0.3333, 0.2196], ["Ga", 0.3333, 0.6667, 0.2196], ["Ga", 0.3333, 0.1667, 0.2196], ["Ga", 0.5, 0.5, 0.2196], ["Ga", 0.6667, 0.8333, 0.2196], ["Ga", 0.5, 0.0, 0.2196], ["Ga", 0.6667, 0.3333, 0.2196], ["Ga", 0.8333, 0.6667, 0.2196], ["Ga", 0.8333, 0.1667, 0.2196], ["N", 0.1667, 0.6667, 0.2332], ["N", 0.3333, 1.0, 0.2332], ["N", 0.1667, 0.1667, 0.2332], ["N", 0.3333, 0.5, 0.2332], ["N", 0.5, 0.8333, 0.2332], ["N", 0.5, 0.3333, 0.2332], ["N", 0.6667, 0.6667, 0.2332], ["N", 0.8333, 1.0, 0.2332], ["N", 0.6667, 0.1667, 0.2332], ["N", 0.8333, 0.5, 0.2332], ["N", 0.0, 0.8333, 0.2332], ["N", 1.0, 0.3333, 0.2332], ["H", 0.3333, 1.0, 0.2547], ["H", 0.1667, 0.1667, 0.2547], ["H", 0.3333, 0.5, 0.2547], ["H", 0.5, 0.8333, 0.2547], ["H", 0.6667, 0.6667, 0.2547], ["H", 0.6667, 0.1667, 0.2547], ["H", 0.8333, 0.5, 0.2547], ["H", 0.0, 0.8333, 0.2547], ["H", 1.0, 0.3333, 0.2547], ["Sc", 0.8172, 0.9809, 0.9346], ["Sc", 0.424, 0.099, 0.862], ["O", 0.6601, 0.3304, 0.6329], ["O", 0.5225, 0.5162, 0.635], ["Sc", 0.4985, 0.8402, 0.9482], ["O", 0.1835, 0.3332, 0.6324], ["O", 0.6047, 0.1776, 0.7347], ["O", 0.1304, 0.6238, 0.8574], ["La", 0.1038, 0.609, 0.9423], ["Sc", 0.3584, 0.3675, 0.6545], ["Sc", 0.1213, 0.792, 0.8783], ["O", 0.2964, 0.9133, 0.7453], ["Sc", 0.0169, 0.6808, 0.651], ["La", 0.7012, 0.4065, 0.8428], ["La", 0.9834, 0.2874, 0.77], ["O", 0.6083, 0.8457, 0.6982], ["O", 0.6821, 0.1108, 0.6842], ["O", 0.2489, 0.8663, 0.8006], ["Sc", 0.3351, 0.0111, 0.6456], ["O", 0.1571, 0.3513, 0.7335], ["O", 0.3019, 0.9426, 0.6847], ["O", 0.7903, 0.2432, 0.7923], ["O", 0.4904, 0.76, 0.8137], ["O", 0.4897, 0.0027, 0.9623], ["La", 0.807, 0.531, 0.7683], ["O", 0.9999, 0.6766, 0.911], ["O", 0.5808, 0.136, 0.8375], ["O", 0.3288, 0.8042, 0.92], ["O", 0.314, 0.6474, 0.7273], ["O", 0.6897, 0.3495, 0.9578], ["Sc", 0.4534, 0.8614, 0.8874], ["O", 0.9888, 0.5142, 0.7399], ["La", 0.8499, 0.8904, 0.7559], ["O", 0.8812, 0.9672, 0.6728], ["O", 0.0917, 0.9992, 0.7291], ["O", 0.0127, 0.3453, 0.6829], ["O", 0.4864, 0.9769, 0.6339], ["O", 0.3232, 0.8915, 0.8628], ["O", 0.1834, 0.3368, 0.9617], ["La", 0.0528, 0.1542, 0.6986], ["O", 0.8222, 0.3454, 0.884], ["Sc", 0.5828, 0.6499, 0.7976], ["La", 0.722, 0.7622, 0.8679], ["La", 0.351, 0.3086, 0.8055], ["O", 0.8718, 0.1057, 0.7332], ["O", 0.1631, 0.963, 0.9093], ["O", 0.1365, 0.6368, 0.6811], ["Sc", 0.6688, 0.032, 0.7235], ["O", 0.8113, 0.1368, 0.96], ["O", 0.6459, 0.5294, 0.8842], ["Sc", 0.3301, 0.9945, 0.9354], ["Sc", 0.3116, 0.6247, 0.8378], ["O", 0.6034, 0.9473, 0.7656], ["O", 0.1637, 0.0747, 0.8087], ["La", 0.3854, 0.1265, 0.7179], ["O", 0.9897, 0.5005, 0.6323], ["O", 0.6777, 0.6473, 0.7576], ["O", 0.7784, 0.8152, 0.8065], ["La", 0.669, 0.5283, 0.9324], ["Sc", 0.1899, 0.9692, 0.775], ["La", 0.1615, 0.1732, 0.9243], ["Sc", 0.1184, 0.496, 0.713], ["O", 0.3953, 0.5059, 0.7785], ["O", 0.8178, 0.8084, 0.9145], ["O", 0.3494, 0.293, 0.6947], ["O", 0.6272, 0.9416, 0.9139], ["O", 0.3158, 0.5114, 0.6789], ["O", 0.858, 0.6849, 0.6302], ["Sc", 0.0854, 0.691, 0.819], ["Sc", 0.9869, 0.8245, 0.9355], ["O", 0.0089, 0.8133, 0.8478], ["O", 0.6643, 0.8348, 0.9628], ["O", 0.9074, 0.6838, 0.6854], ["O", 0.4808, 0.0935, 0.9025], ["O", 0.8639, 0.6622, 0.9623], ["O", 0.5999, 0.3679, 0.7964], ["La", 0.73, 0.7149, 0.6643], ["O", 0.3009, 0.6515, 0.6319], ["O", 0.3649, 0.3902, 0.9095], ["O", 0.8832, 0.5515, 0.8131], ["O", 0.5652, 0.5507, 0.8334], ["La", 0.032, 0.3667, 0.8762], ["O", 0.1623, 0.8485, 0.6304], ["Sc", 0.1493, 0.4758, 0.6516], ["O", 0.1576, 0.4801, 0.9147], ["La", 0.7094, 0.2, 0.9231], ["O", 0.9877, 0.9902, 0.9586], ["O", 0.3188, 0.1438, 0.9582], ["O", 0.1856, 0.5921, 0.8037], ["La", 0.353, 0.7591, 0.7716], ["O", 0.927, 0.0773, 0.7913], ["La", 0.7932, 0.327, 0.6655], ["Sc", 0.3249, 0.4915, 0.9395], ["O", 0.4214, 0.2758, 0.8533], ["O", 0.4982, 0.5187, 0.9613], ["La", 0.5509, 0.1447, 0.7819], ["O", 0.656, 0.8311, 0.6331], ["O", 0.26, 0.4294, 0.8482], ["O", 0.9522, 0.1528, 0.9097], ["O", 0.4713, 0.698, 0.8737], ["La", 0.3969, 0.7682, 0.6747], ["Sc", 0.9729, 0.9561, 0.8239], ["La", 0.3974, 0.4915, 0.729], ["O", 0.3318, 0.1828, 0.6333], ["La", 0.7133, 0.0108, 0.8149], ["O", 0.3312, 0.656, 0.9635], ["La", 0.091, 0.7799, 0.7181], ["Sc", 0.7358, 0.0058, 0.6571], ["O", 0.8533, 0.9953, 0.8505], ["Sc", 0.4362, 0.454, 0.8697], ["O", 0.3583, 0.1732, 0.7662], ["O", 0.8318, 0.1748, 0.6331], ["O", 0.9909, 0.7827, 0.767], ["O", 0.1629, 0.8356, 0.961]]}, "structure_after_r2scan": {"lattice_angstrom": [[9.567, 5.524, 0.0], [-9.567, 5.524, 0.0], [0.0, 0.0, 47.3]], "sites_fractional": [["Ga", 0.996, 0.5009, 0.5926], ["Ga", 0.1671, 0.8357, 0.5914], ["Ga", 0.9984, 0.0003, 0.5863], ["Ga", 0.1685, 0.3353, 0.5934], ["Ga", 0.3303, 0.6669, 0.5941], ["Ga", 0.3358, 0.1749, 0.5937], ["Ga", 0.5044, 0.5056, 0.5955], ["Ga", 0.6619, 0.8316, 0.5939], ["Ga", 0.5029, 0.9985, 0.5949], ["Ga", 0.6628, 0.3331, 0.595], ["Ga", 0.832, 0.6663, 0.5922], ["Ga", 0.8327, 0.1719, 0.5947], ["N", 0.1638, 0.6677, 0.5791], ["N", 0.3364, 0.0056, 0.5806], ["N", 0.1661, 0.1678, 0.5794], ["N", 0.3357, 0.5018, 0.5802], ["N", 0.4973, 0.832, 0.5797], ["N", 0.4998, 0.3384, 0.5798], ["N", 0.6673, 0.6696, 0.5797], ["N", 0.8311, 0.0019, 0.5803], ["N", 0.6652, 0.1666, 0.5801], ["N", 0.8298, 0.4988, 0.5792], ["N", 0.9998, 0.8347, 0.5783], ["N", 0.0012, 0.3352, 0.5802], ["Ga", 0.1666, 0.6662, 0.5383], ["Ga", 0.3351, 0.0016, 0.539], ["Ga", 0.1687, 0.1687, 0.5377], ["Ga", 0.3348, 0.501, 0.5391], ["Ga", 0.499, 0.8331, 0.5388], ["Ga", 0.5009, 0.335, 0.539], ["Ga", 0.6658, 0.6664, 0.5387], ["Ga", 0.8308, 0.0003, 0.5382], ["Ga", 0.6659, 0.1668, 0.5391], ["Ga", 0.8323, 0.4989, 0.5385], ["Ga", 0.9998, 0.8319, 0.5372], ["Ga", 0.0001, 0.3336, 0.5388], ["N", 0.0, 0.5, 0.5247], ["N", 0.1667, 0.8333, 0.5247], ["N", 0.0, 0.0, 0.5247], ["N", 0.1667, 0.3333, 0.5247], ["N", 0.3333, 0.6667, 0.5247], ["N", 0.3333, 0.1667, 0.5247], ["N", 0.5, 0.5, 0.5247], ["N", 0.6667, 0.8333, 0.5247], ["N", 0.5, 0.0, 0.5247], ["N", 0.6667, 0.3333, 0.5247], ["N", 0.8333, 0.6667, 0.5247], ["N", 0.8333, 0.1667, 0.5247], ["Ga", 0.0, 0.5, 0.4834], ["Ga", 0.1667, 0.8333, 0.4834], ["Ga", 0.0, 0.0, 0.4834], ["Ga", 0.1667, 0.3333, 0.4834], ["Ga", 0.3333, 0.6667, 0.4834], ["Ga", 0.3333, 0.1667, 0.4834], ["Ga", 0.5, 0.5, 0.4834], ["Ga", 0.6667, 0.8333, 0.4834], ["Ga", 0.5, 0.0, 0.4834], ["Ga", 0.6667, 0.3333, 0.4834], ["Ga", 0.8333, 0.6667, 0.4834], ["Ga", 0.8333, 0.1667, 0.4834], ["N", 0.1667, 0.6667, 0.4698], ["N", 0.3333, 1.0, 0.4698], ["N", 0.1667, 0.1667, 0.4698], ["N", 0.3333, 0.5, 0.4698], ["N", 0.5, 0.8333, 0.4698], ["N", 0.5, 0.3333, 0.4698], ["N", 0.6667, 0.6667, 0.4698], ["N", 0.8333, 1.0, 0.4698], ["N", 0.6667, 0.1667, 0.4698], ["N", 0.8333, 0.5, 0.4698], ["N", 0.0, 0.8333, 0.4698], ["N", 1.0, 0.3333, 0.4698], ["Ga", 0.1667, 0.6667, 0.4285], ["Ga", 0.3333, 1.0, 0.4285], ["Ga", 0.1667, 0.1667, 0.4285], ["Ga", 0.3333, 0.5, 0.4285], ["Ga", 0.5, 0.8333, 0.4285], ["Ga", 0.5, 0.3333, 0.4285], ["Ga", 0.6667, 0.6667, 0.4285], ["Ga", 0.8333, 1.0, 0.4285], ["Ga", 0.6667, 0.1667, 0.4285], ["Ga", 0.8333, 0.5, 0.4285], ["Ga", 0.0, 0.8333, 0.4285], ["Ga", 1.0, 0.3333, 0.4285], ["N", 0.0, 0.5, 0.4149], ["N", 0.1667, 0.8333, 0.4149], ["N", 0.0, 0.0, 0.4149], ["N", 0.1667, 0.3333, 0.4149], ["N", 0.3333, 0.6667, 0.4149], ["N", 0.3333, 0.1667, 0.4149], ["N", 0.5, 0.5, 0.4149], ["N", 0.6667, 0.8333, 0.4149], ["N", 0.5, 0.0, 0.4149], ["N", 0.6667, 0.3333, 0.4149], ["N", 0.8333, 0.6667, 0.4149], ["N", 0.8333, 0.1667, 0.4149], ["Ga", 0.0, 0.5, 0.3736], ["Ga", 0.1667, 0.8333, 0.3736], ["Ga", 0.0, 0.0, 0.3736], ["Ga", 0.1667, 0.3333, 0.3736], ["Ga", 0.3333, 0.6667, 0.3736], ["Ga", 0.3333, 0.1667, 0.3736], ["Ga", 0.5, 0.5, 0.3736], ["Ga", 0.6667, 0.8333, 0.3736], ["Ga", 0.5, 0.0, 0.3736], ["Ga", 0.6667, 0.3333, 0.3736], ["Ga", 0.8333, 0.6667, 0.3736], ["Ga", 0.8333, 0.1667, 0.3736], ["N", 0.1667, 0.6667, 0.36], ["N", 0.3333, 1.0, 0.36], ["N", 0.1667, 0.1667, 0.36], ["N", 0.3333, 0.5, 0.36], ["N", 0.5, 0.8333, 0.36], ["N", 0.5, 0.3333, 0.36], ["N", 0.6667, 0.6667, 0.36], ["N", 0.8333, 1.0, 0.36], ["N", 0.6667, 0.1667, 0.36], ["N", 0.8333, 0.5, 0.36], ["N", 0.0, 0.8333, 0.36], ["N", 1.0, 0.3333, 0.36], ["H", 0.3333, 1.0, 0.3385], ["H", 0.1667, 0.1667, 0.3385], ["H", 0.3333, 0.5, 0.3385], ["H", 0.5, 0.8333, 0.3385], ["H", 0.6667, 0.6667, 0.3385], ["H", 0.6667, 0.1667, 0.3385], ["H", 0.8333, 0.5, 0.3385], ["H", 0.0, 0.8333, 0.3385], ["H", 1.0, 0.3333, 0.3385], ["Ga", 0.9962, 0.495, 0.0097], ["Ga", 0.1674, 0.838, 0.9997], ["Ga", 0.9996, 0.9996, 0.998], ["Ga", 0.1707, 0.3306, 1.0], ["Ga", 0.3357, 0.6626, 0.0024], ["Ga", 0.3329, 0.1648, 0.9968], ["Ga", 0.5021, 0.5013, 0.9996], ["Ga", 0.671, 0.8323, 0.0008], ["Ga", 0.5003, 0.0038, 0.0011], ["Ga", 0.6676, 0.3319, 0.9964], ["Ga", 0.8381, 0.668, 0.0001], ["Ga", 0.8285, 0.1593, 0.9974], ["N", 0.1661, 0.6661, 0.0133], ["N", 0.333, 0.0007, 0.0138], ["N", 0.1669, 0.163, 0.0128], ["N", 0.3344, 0.4971, 0.0148], ["N", 0.5011, 0.8341, 0.0137], ["N", 0.5009, 0.3315, 0.0116], ["N", 0.6703, 0.6655, 0.0138], ["N", 0.8363, 0.0004, 0.0136], ["N", 0.669, 0.1693, 0.013], ["N", 0.83, 0.497, 0.0142], ["N", 0.0017, 0.8357, 0.0137], ["N", 0.9993, 0.328, 0.0128], ["Ga", 0.1689, 0.6695, 0.0557], ["Ga", 0.3335, 0.0012, 0.0546], ["Ga", 0.167, 0.1649, 0.054], ["Ga", 0.3339, 0.4989, 0.0553], ["Ga", 0.5013, 0.8346, 0.0549], ["Ga", 0.4996, 0.3323, 0.0534], ["Ga", 0.6668, 0.6665, 0.0547], ["Ga", 0.8344, 0.0002, 0.0544], ["Ga", 0.6675, 0.1679, 0.0541], ["Ga", 0.8292, 0.4993, 0.0557], ["Ga", 0.0001, 0.8346, 0.0545], ["Ga", 0.9997, 0.3289, 0.0553], ["N", 0.0, 0.5, 0.0684], ["N", 0.1667, 0.8333, 0.0684], ["N", 0.0, 0.0, 0.0684], ["N", 0.1667, 0.3333, 0.0684], ["N", 0.3333, 0.6667, 0.0684], ["N", 0.3333, 0.1667, 0.0684], ["N", 0.5, 0.5, 0.0684], ["N", 0.6667, 0.8333, 0.0684], ["N", 0.5, 0.0, 0.0684], ["N", 0.6667, 0.3333, 0.0684], ["N", 0.8333, 0.6667, 0.0684], ["N", 0.8333, 0.1667, 0.0684], ["Ga", 0.0, 0.5, 0.1098], ["Ga", 0.1667, 0.8333, 0.1098], ["Ga", 0.0, 0.0, 0.1098], ["Ga", 0.1667, 0.3333, 0.1098], ["Ga", 0.3333, 0.6667, 0.1098], ["Ga", 0.3333, 0.1667, 0.1098], ["Ga", 0.5, 0.5, 0.1098], ["Ga", 0.6667, 0.8333, 0.1098], ["Ga", 0.5, 0.0, 0.1098], ["Ga", 0.6667, 0.3333, 0.1098], ["Ga", 0.8333, 0.6667, 0.1098], ["Ga", 0.8333, 0.1667, 0.1098], ["N", 0.1667, 0.6667, 0.1234], ["N", 0.3333, 1.0, 0.1234], ["N", 0.1667, 0.1667, 0.1234], ["N", 0.3333, 0.5, 0.1234], ["N", 0.5, 0.8333, 0.1234], ["N", 0.5, 0.3333, 0.1234], ["N", 0.6667, 0.6667, 0.1234], ["N", 0.8333, 1.0, 0.1234], ["N", 0.6667, 0.1667, 0.1234], ["N", 0.8333, 0.5, 0.1234], ["N", 0.0, 0.8333, 0.1234], ["N", 1.0, 0.3333, 0.1234], ["Ga", 0.1667, 0.6667, 0.1647], ["Ga", 0.3333, 1.0, 0.1647], ["Ga", 0.1667, 0.1667, 0.1647], ["Ga", 0.3333, 0.5, 0.1647], ["Ga", 0.5, 0.8333, 0.1647], ["Ga", 0.5, 0.3333, 0.1647], ["Ga", 0.6667, 0.6667, 0.1647], ["Ga", 0.8333, 1.0, 0.1647], ["Ga", 0.6667, 0.1667, 0.1647], ["Ga", 0.8333, 0.5, 0.1647], ["Ga", 0.0, 0.8333, 0.1647], ["Ga", 1.0, 0.3333, 0.1647], ["N", 0.0, 0.5, 0.1783], ["N", 0.1667, 0.8333, 0.1783], ["N", 0.0, 0.0, 0.1783], ["N", 0.1667, 0.3333, 0.1783], ["N", 0.3333, 0.6667, 0.1783], ["N", 0.3333, 0.1667, 0.1783], ["N", 0.5, 0.5, 0.1783], ["N", 0.6667, 0.8333, 0.1783], ["N", 0.5, 0.0, 0.1783], ["N", 0.6667, 0.3333, 0.1783], ["N", 0.8333, 0.6667, 0.1783], ["N", 0.8333, 0.1667, 0.1783], ["Ga", 0.0, 0.5, 0.2196], ["Ga", 0.1667, 0.8333, 0.2196], ["Ga", 0.0, 0.0, 0.2196], ["Ga", 0.1667, 0.3333, 0.2196], ["Ga", 0.3333, 0.6667, 0.2196], ["Ga", 0.3333, 0.1667, 0.2196], ["Ga", 0.5, 0.5, 0.2196], ["Ga", 0.6667, 0.8333, 0.2196], ["Ga", 0.5, 0.0, 0.2196], ["Ga", 0.6667, 0.3333, 0.2196], ["Ga", 0.8333, 0.6667, 0.2196], ["Ga", 0.8333, 0.1667, 0.2196], ["N", 0.1667, 0.6667, 0.2332], ["N", 0.3333, 1.0, 0.2332], ["N", 0.1667, 0.1667, 0.2332], ["N", 0.3333, 0.5, 0.2332], ["N", 0.5, 0.8333, 0.2332], ["N", 0.5, 0.3333, 0.2332], ["N", 0.6667, 0.6667, 0.2332], ["N", 0.8333, 1.0, 0.2332], ["N", 0.6667, 0.1667, 0.2332], ["N", 0.8333, 0.5, 0.2332], ["N", 0.0, 0.8333, 0.2332], ["N", 1.0, 0.3333, 0.2332], ["H", 0.3333, 1.0, 0.2547], ["H", 0.1667, 0.1667, 0.2547], ["H", 0.3333, 0.5, 0.2547], ["H", 0.5, 0.8333, 0.2547], ["H", 0.6667, 0.6667, 0.2547], ["H", 0.6667, 0.1667, 0.2547], ["H", 0.8333, 0.5, 0.2547], ["H", 0.0, 0.8333, 0.2547], ["H", 1.0, 0.3333, 0.2547], ["Sc", 0.8194, 0.9804, 0.9336], ["Sc", 0.4206, 0.094, 0.8618], ["O", 0.6559, 0.3287, 0.6328], ["O", 0.5205, 0.517, 0.6346], ["Sc", 0.4999, 0.8392, 0.9475], ["O", 0.1824, 0.3334, 0.6323], ["O", 0.6072, 0.1791, 0.7359], ["O", 0.1315, 0.6192, 0.8575], ["La", 0.1069, 0.6072, 0.9415], ["Sc", 0.3588, 0.3683, 0.6547], ["Sc", 0.1197, 0.787, 0.8779], ["O", 0.2971, 0.913, 0.7457], ["Sc", 0.0159, 0.6815, 0.6513], ["La", 0.7019, 0.3993, 0.843], ["La", 0.984, 0.2869, 0.771], ["O", 0.6097, 0.8483, 0.6964], ["O", 0.6741, 0.1118, 0.6845], ["O", 0.2441, 0.8556, 0.8007], ["Sc", 0.3344, 0.0122, 0.646], ["O", 0.155, 0.352, 0.7335], ["O", 0.3002, 0.9423, 0.6848], ["O", 0.7888, 0.233, 0.7939], ["O", 0.4889, 0.7571, 0.8136], ["O", 0.4913, 0.0008, 0.962], ["La", 0.8068, 0.5317, 0.7685], ["O", 0.9986, 0.6729, 0.911], ["O", 0.5783, 0.1295, 0.8381], ["O", 0.3309, 0.802, 0.9199], ["O", 0.3124, 0.6494, 0.7263], ["O", 0.6917, 0.3486, 0.9577], ["Sc", 0.4549, 0.8593, 0.8869], ["O", 0.9875, 0.5151, 0.7403], ["La", 0.8491, 0.8898, 0.7558], ["O", 0.8803, 0.9713, 0.6716], ["O", 0.0898, 0.9974, 0.728], ["O", 0.0096, 0.345, 0.6829], ["O", 0.4841, 0.9763, 0.6338], ["O", 0.3214, 0.8863, 0.8628], ["O", 0.1892, 0.335, 0.9618], ["La", 0.0501, 0.1537, 0.6989], ["O", 0.8234, 0.3392, 0.8842], ["Sc", 0.5809, 0.647, 0.7973], ["La", 0.7273, 0.7563, 0.8664], ["La", 0.3529, 0.3066, 0.8056], ["O", 0.8699, 0.1035, 0.7328], ["O", 0.164, 0.9599, 0.9092], ["O", 0.1321, 0.6346, 0.681], ["Sc", 0.6678, 0.033, 0.7239], ["O", 0.8167, 0.14, 0.9594], ["O", 0.6497, 0.5246, 0.8837], ["Sc", 0.3302, 0.9905, 0.9351], ["Sc", 0.3106, 0.6196, 0.838], ["O", 0.6043, 0.9421, 0.7649], ["O", 0.1709, 0.0712, 0.8104], ["La", 0.387, 0.1263, 0.7186], ["O", 0.9888, 0.5017, 0.632], ["O", 0.6746, 0.6454, 0.7566], ["O", 0.7764, 0.8113, 0.8068], ["La", 0.6728, 0.5278, 0.9314], ["Sc", 0.1901, 0.9654, 0.7758], ["La", 0.1659, 0.1724, 0.9244], ["Sc", 0.1149, 0.4948, 0.7134], ["O", 0.3945, 0.5041, 0.7782], ["O", 0.8192, 0.8067, 0.9142], ["O", 0.3617, 0.2999, 0.695], ["O", 0.629, 0.9418, 0.9136], ["O", 0.3116, 0.5078, 0.6787], ["O", 0.8574, 0.6867, 0.6301], ["Sc", 0.0841, 0.6817, 0.8193], ["Sc", 0.9875, 0.8226, 0.9353], ["O", 0.0049, 0.806, 0.8478], ["O", 0.6666, 0.8369, 0.9625], ["O", 0.9048, 0.6833, 0.6854], ["O", 0.4792, 0.0887, 0.9023], ["O", 0.8652, 0.6614, 0.9623], ["O", 0.6003, 0.3652, 0.7964], ["La", 0.7313, 0.7212, 0.6647], ["O", 0.2977, 0.6506, 0.6318], ["O", 0.3703, 0.3885, 0.9099], ["O", 0.8829, 0.5436, 0.813], ["O", 0.5634, 0.5483, 0.8333], ["La", 0.0347, 0.359, 0.8767], ["O", 0.162, 0.8493, 0.6303], ["Sc", 0.1467, 0.4744, 0.6519], ["O", 0.1645, 0.4781, 0.915], ["La", 0.7064, 0.1972, 0.9227], ["O", 0.9892, 0.9893, 0.9584], ["O", 0.3198, 0.1399, 0.9584], ["O", 0.183, 0.5818, 0.8038], ["La", 0.3512, 0.7546, 0.7717], ["O", 0.9333, 0.074, 0.7916], ["La", 0.7906, 0.3274, 0.6657], ["Sc", 0.3301, 0.4908, 0.9395], ["O", 0.4244, 0.274, 0.8535], ["O", 0.5042, 0.5209, 0.9613], ["La", 0.5503, 0.1414, 0.7826], ["O", 0.6558, 0.8335, 0.6325], ["O", 0.2595, 0.4242, 0.8486], ["O", 0.9572, 0.151, 0.9091], ["O", 0.4728, 0.6954, 0.8737], ["La", 0.3926, 0.7663, 0.6753], ["Sc", 0.975, 0.9554, 0.8237], ["La", 0.3987, 0.4929, 0.7286], ["O", 0.3295, 0.1826, 0.633], ["La", 0.711, 0.0027, 0.815], ["O", 0.3342, 0.655, 0.9634], ["La", 0.0904, 0.7801, 0.7184], ["Sc", 0.7288, 0.0052, 0.6576], ["O", 0.857, 0.9935, 0.8505], ["Sc", 0.4379, 0.4508, 0.8696], ["O", 0.3563, 0.17, 0.7665], ["O", 0.8267, 0.1741, 0.6331], ["O", 0.9908, 0.785, 0.7673], ["O", 0.1643, 0.8339, 0.9608]]}, "definitions": "The barrier for holes is the channel's valence edge less the insulator's, and that for electrons is the insulator's conduction edge less the channel's. By our own rule, the glass's valence edge passes over one filled level for every 20 anions, which in oxides usually puts it 0.2 to 0.7 eV under the highest, and with nitrogen can put it further. Its conduction edge passes over up to as many empty levels that are spread over fewer than ten atoms.", "run_times": ["r²SCAN and HSE06 on the channel's crystal (4 atoms): 11 s on 16 vCPUs (Intel Xeon).", "melt, quench and vibrations of the glass with PET-MAD, 6 runs (100 atoms): 2,043 to 2,118 s each on 4 vCPUs (AMD EPYC).", "r²SCAN relaxation of the glass in the DFT code, 6 runs (100 atoms): 109 to 695 s each on 16 vCPUs (AMD EPYC, Intel Xeon).", "levels of the glass in the DFT code, once with HSE06 and twice with dielectric-dependent PBE0, 6 runs (100 atoms): 292 to 590 s each on 16 vCPUs (AMD EPYC, Intel Xeon).", "melt and quench of the insulator on the channel with PET-MAD, 10 runs (282 atoms): 1,268 to 2,805 s each on 16 vCPUs (AMD EPYC).", "r²SCAN relaxation of the stack in the DFT code, 10 runs (372 atoms): 498 to 1,665 s each on 16 vCPUs (Intel Xeon)."]}